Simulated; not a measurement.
{"material": "amorphous SiO₂/largely crystalline HfO₂ with an oxide layer of 75% Nb and 25% Ca", "family": "dipole layers between amorphous silica and largely crystalline hafnia", "design": {"dopant": "Ca", "codopant": "Nb", "share": 75}, "added_cations_1e14_per_cm2": {"Ca": 1.81, "Nb": 5.44}, "method": "Learned potentials made this structure. NEP89 quenched the two films, and PET-MAD relaxed them, and then, with every mass set to 25 u, melted the middle of the stack at 5000 K, held it at 3200 K for 4.5 ps, cooled it to 1400 K in 9 ps and then to 100 K, and relaxed it. r²SCAN at 500 eV (PAW, Γ point, dipole correction) then relaxed it for up to 12 steps, towards 0.12 eV/Å. Atoms tagged 0 stayed where the potentials put them, and those tagged 2 moved as one body. The undoped stacks' and crystalline oxides' values were calculated beforehand in the DFT code, with the same PAW files. A threshold shift is the vacuum step of a blank, which is the same stack with a layer of HfO₂, less this stack's.", "check_against_measurements": "This method missed its check: for six elements, differences between mean shifts were 0.32 V off, where 0.25 was allowed and predicting no change gives 0.44. That supports a large change's direction, and not its size. The other quantities are unchecked. No measured shift was compared for Ca. No measured shift was compared for Nb.", "limits": "There is no silicon channel, gate metal or fixed charge, and the layer was put at the interface by hand. The potentials have no explicit long-range electrostatics. PET-MAD's energies favour large dipoles more than r²SCAN's do, so it probably exaggerates differences between layers. The slab's free faces can set its gap. The melt's height is fixed by an assumed volume for each oxide, which the added thickness mostly repeats.", "note": "This is one small glass. Its step scatters from glass to glass by 0.6 to 1.2 V, depending on the layer, so only the mean of many is a prediction. A state's shares are as the DFT code divides it among the atoms, and another division would give other shares.", "zero_of_the_shifts": "The blank only adds HfO₂ to HfO₂, which should shift nothing, yet its vacuum step lies 0.26 ± 0.05 V from that of the stack with no layer, for an unknown cause. So the zero of these shifts is unsure by about that much, and those from the blank were mostly more negative than the measured ones.", "threshold_shift_of_all_cells_V": {"mean": -0.289, "standard_error": 0.073, "cells": 126, "mean_from_the_stack_with_no_layer": -0.029}, "r2SCAN": {"vacuum_step_hafnia_less_silica_eV": -2.309, "slab_gap_eV": 2.591, "highest_filled_state_shares": {"O": 0.94, "Si": 0.04, "Hf": 0.0, "Nb": 0.0, "Ca": 0.02}, "lowest_empty_state_shares": {"O": 0.34, "Si": 0.01, "Hf": 0.04, "Nb": 0.61, "Ca": 0.0}, "threshold_shift_V": 0.94, "largest_force_left_eV_per_angstrom": 0.106, "dopants": {"Ca": {"effective_coordination_number": 4.52, "oxygen_bond_angstrom": 2.303, "share_of_its_oxygens_on_Si": 0.89, "share_of_its_oxygens_on_Hf": 0.0}, "Nb": {"effective_coordination_number": 4.72, "oxygen_bond_angstrom": 1.923, "share_of_its_oxygens_on_Si": 0.57, "share_of_its_oxygens_on_Hf": 0.29}}, "Si_O_Si_bridges": 36, "oxygens_on_one_Si": 24, "O_O_bonds": 0}, "structure_from_the_learned_potentials": {"cell_angstrom": [10.5, 10.5, 29.0], "elements": "O O Si O O O O Si Si O O Si O O O Si O O Si Si Si O O Si O O O Si O O Si Si O O O O O Si Si O O O Si Si O O Si O O Si O O O O O O O O O Si O Si Si O O O O Si Si O O Si Hf O O O Hf Hf O O O Hf O Hf O Hf Hf O O Hf Hf O O O O Hf O O O O Hf Hf O Hf Hf O O O O O O O O O Hf Hf Hf Hf O O O O O Hf O O Hf O O O O Hf O O O Hf Hf O O O Hf O O O Nb Nb O O Ca O O O Nb Nb O O Nb O O O O O O O O Nb O O Ca", "tags": "1000101110101100011011011111001100111011010100010001010111100101000010001122121211112122222221222112121221121122111212221221111111121222112212211111111111111111111111111", "positions_angstrom": [[1.751, 1.45, 13.108], [0.514, 7.755, 7.802], [7.578, 5.099, 5.841], [5.448, 2.96, 7.195], [9.334, 7.525, 12.116], [6.96, 9.418, 5.624], [9.414, 7.293, 15.027], [1.684, 1.256, 14.744], [3.256, 0.216, 9.364], [1.35, 4.02, 5.256], [3.071, 3.601, 18.022], [0.034, 3.964, 6.241], [2.252, 0.688, 10.557], [7.067, 8.208, 14.065], [3.249, 5.728, 5.487], [6.077, 6.374, 8.094], [7.47, 6.648, 5.267], [9.868, 6.336, 9.505], [1.791, 0.222, 12.028], [3.808, 7.034, 6.251], [5.678, 3.401, 10.748], [7.22, 3.688, 10.556], [5.039, 7.69, 5.422], [6.177, 0.74, 16.082], [1.379, 7.676, 11.248], [8.286, 9.046, 9.15], [2.445, 10.389, 15.101], [5.233, 6.067, 11.081], [6.71, 7.757, 7.528], [0.316, 5.029, 7.432], [7.864, 0.044, 9.04], [4.361, 7.444, 16.991], [4.504, 6.445, 7.625], [2.979, 3.756, 7.328], [0.104, 1.554, 15.145], [4.579, 10.108, 10.092], [0.39, 4.228, 14.027], [4.164, 3.02, 8.152], [1.529, 5.256, 13.488], [7.487, 0.258, 15.226], [4.05, 3.232, 5.004], [1.954, 6.025, 9.27], [5.555, 2.891, 5.588], [5.622, 0.371, 11.14], [9.461, 0.794, 8.435], [3.743, 1.508, 8.56], [9.966, 0.881, 6.905], [6.279, 5.671, 14.481], [0.534, 10.145, 6.593], [2.902, 4.169, 5.736], [2.411, 9.718, 8.332], [6.132, 6.214, 9.697], [6.595, 4.036, 5.076], [3.81, 6.757, 10.918], [0.008, 2.388, 6.628], [4.074, 5.902, 16.566], [5.073, 4.595, 11.722], [1.223, 6.827, 13.799], [0.392, 9.925, 11.819], [0.559, 6.25, 8.443], [9.084, 4.483, 5.675], [6.031, 7.02, 13.64], [1.488, 8.949, 7.246], [4.67, 3.759, 9.47], [8.576, 0.774, 6.095], [6.12, 1.372, 5.413], [6.996, 5.216, 7.376], [7.029, 0.372, 6.349], [2.234, 6.376, 10.838], [2.605, 8.134, 6.36], [6.599, 0.377, 7.974], [6.583, 7.89, 5.903], [1.722, 2.009, 18.522], [2.992, 9.08, 20.333], [6.546, 5.616, 23.988], [1.627, 0.368, 22.182], [4.23, 3.979, 19.726], [2.738, 9.115, 22.464], [3.006, 2.201, 20.266], [9.403, 3.866, 21.984], [0.364, 2.165, 20.041], [9.84, 7.274, 19.958], [2.781, 9.603, 12.716], [9.724, 3.875, 19.902], [4.103, 2.118, 23.952], [9.66, 0.376, 19.889], [0.151, 0.365, 23.569], [4.157, 0.369, 21.988], [9.352, 2.118, 23.944], [2.74, 2.118, 22.473], [7.988, 5.615, 22.46], [9.35, 5.621, 23.94], [6.547, 9.111, 23.989], [0.216, 3.015, 17.556], [1.294, 2.116, 23.996], [5.402, 0.362, 23.573], [4.154, 3.865, 21.989], [0.365, 9.063, 20.173], [6.673, 2.219, 16.568], [6.873, 3.864, 22.181], [4.314, 7.334, 19.912], [5.401, 7.363, 23.567], [8.504, 3.557, 15.346], [5.401, 3.864, 23.574], [7.989, 2.115, 22.466], [5.543, 5.668, 20.1], [3.098, 5.633, 20.278], [1.624, 3.866, 22.183], [4.423, 8.608, 15.935], [8.326, 7.269, 18.631], [9.401, 7.365, 21.977], [6.874, 0.364, 22.179], [8.298, 2.102, 20.356], [0.27, 7.758, 17.928], [7.102, 2.187, 18.596], [0.149, 3.866, 23.572], [1.675, 9.16, 18.641], [2.738, 5.618, 22.466], [1.293, 5.618, 23.99], [9.405, 0.37, 21.982], [8.292, 5.542, 20.416], [4.152, 7.363, 21.982], [6.546, 2.112, 23.993], [4.34, 0.343, 19.875], [3.018, 0.333, 18.381], [0.526, 0.288, 18.292], [7.175, 9.132, 18.547], [8.221, 0.449, 18.463], [7.707, 5.8, 16.78], [5.688, 7.356, 18.054], [4.956, 0.573, 15.071], [0.149, 7.365, 23.564], [8.288, 9.185, 20.299], [1.62, 7.366, 22.172], [4.104, 9.114, 23.939], [7.988, 9.115, 22.458], [7.058, 5.598, 18.785], [2.25, 2.549, 15.674], [6.872, 7.365, 22.171], [1.295, 9.113, 23.989], [6.717, 4.296, 15.869], [9.353, 9.116, 23.934], [4.102, 5.618, 23.944], [10.486, 5.294, 16.487], [9.471, 6.78, 16.758], [10.287, 3.371, 15.685], [5.479, 2.049, 19.731], [1.838, 5.17, 11.89], [10.162, 8.65, 9.93], [3.217, 7.764, 18.156], [8.263, 3.864, 18.493], [5.211, 1.942, 11.3], [3.404, 4.149, 16.024], [0.263, 8.198, 12.889], [6.344, 6.767, 12.055], [10.032, 9.541, 14.163], [8.394, 9.15, 14.941], [5.539, 9.186, 19.865], [2.804, 4.896, 14.417], [7.134, 0.413, 10.49], [4.57, 7.733, 13.646], [5.937, 0.035, 17.556], [4.894, 3.477, 15.369], [8.266, 8.756, 16.764], [5.373, 10.178, 12.613], [4.147, 9.588, 14.08], [5.798, 4.126, 18.043], [0.262, 5.542, 19.754], [8.272, 5.621, 10.785]]}, "structure_after_r2SCAN": {"cell_angstrom": [10.5, 10.5, 29.0], "elements": "O O Si O O O O Si Si O O Si O O O Si O O Si Si Si O O Si O O O Si O O Si Si O O O O O Si Si O O O Si Si O O Si O O Si O O O O O O O O O Si O Si Si O O O O Si Si O O Si Hf O O O Hf Hf O O O Hf O Hf O Hf Hf O O Hf Hf O O O O Hf O O O O Hf Hf O Hf Hf O O O O O O O O O Hf Hf Hf Hf O O O O O Hf O O Hf O O O O Hf O O O Hf Hf O O O Hf O O O Nb Nb O O Ca O O O Nb Nb O O Nb O O O O O O O O Nb O O Ca", "tags": "1000101110101100011011011111001100111011010100010001010111100101000010001122121211112122222221222112121221121122111212221221111111121222112212211111111111111111111111111", "positions_angstrom": [[1.852, 1.54, 13.141], [0.514, 7.755, 7.802], [7.578, 5.099, 5.841], [5.448, 2.96, 7.195], [9.451, 7.611, 12.104], [6.96, 9.418, 5.624], [9.772, 7.662, 14.794], [1.88, 1.419, 14.785], [3.267, 0.225, 9.366], [1.35, 4.02, 5.256], [3.51, 3.892, 17.861], [0.034, 3.964, 6.241], [2.32, 0.769, 10.572], [7.256, 8.421, 13.898], [3.249, 5.728, 5.487], [6.077, 6.374, 8.094], [7.47, 6.648, 5.267], [9.902, 6.344, 9.534], [1.871, 0.31, 12.047], [3.808, 7.034, 6.251], [5.644, 3.496, 10.759], [7.194, 3.748, 10.616], [5.039, 7.69, 5.422], [6.344, 1.03, 16.014], [1.435, 7.763, 11.195], [8.252, 9.09, 9.261], [2.604, 10.534, 15.178], [5.262, 6.18, 11.052], [6.71, 7.757, 7.528], [0.316, 5.029, 7.432], [7.867, 0.087, 9.047], [4.755, 7.656, 16.842], [4.504, 6.445, 7.625], [2.979, 3.756, 7.328], [0.341, 1.786, 15.271], [4.607, 10.158, 10.116], [0.662, 4.354, 13.969], [4.164, 3.02, 8.152], [1.77, 5.398, 13.383], [7.596, 0.514, 15.103], [4.05, 3.232, 5.004], [1.994, 6.086, 9.209], [5.555, 2.891, 5.588], [5.641, 0.499, 11.107], [9.461, 0.794, 8.435], [3.743, 1.508, 8.56], [9.966, 0.881, 6.905], [6.541, 5.921, 14.395], [0.534, 10.145, 6.593], [2.902, 4.169, 5.736], [2.411, 9.718, 8.332], [6.171, 6.22, 9.683], [6.595, 4.036, 5.076], [3.87, 6.918, 10.836], [0.008, 2.388, 6.628], [4.44, 6.142, 16.36], [5.046, 4.723, 11.704], [1.472, 6.947, 13.719], [0.502, 9.992, 11.762], [0.559, 6.25, 8.443], [9.084, 4.483, 5.675], [6.188, 7.244, 13.552], [1.488, 8.949, 7.246], [4.661, 3.795, 9.457], [8.576, 0.774, 6.095], [6.12, 1.372, 5.413], [6.996, 5.216, 7.376], [7.029, 0.372, 6.349], [2.306, 6.49, 10.75], [2.605, 8.134, 6.36], [6.599, 0.377, 7.974], [6.583, 7.89, 5.903], [2.199, 2.309, 18.352], [3.5, 9.387, 20.11], [7.093, 5.908, 23.778], [2.174, 0.66, 21.972], [4.721, 4.267, 19.536], [3.285, 9.407, 22.254], [3.518, 2.478, 20.058], [9.951, 4.159, 21.774], [0.883, 2.435, 19.906], [10.336, 7.553, 19.735], [2.87, 9.715, 12.766], [10.239, 4.151, 19.618], [4.651, 2.41, 23.742], [10.157, 0.675, 19.68], [0.699, 0.657, 23.359], [4.704, 0.661, 21.778], [9.9, 2.41, 23.734], [3.288, 2.41, 22.263], [8.535, 5.908, 22.25], [9.898, 5.913, 23.73], [7.094, 9.403, 23.779], [0.597, 3.428, 17.586], [1.842, 2.408, 23.786], [5.95, 0.655, 23.363], [4.702, 4.157, 21.779], [0.878, 9.349, 19.95], [6.931, 2.488, 16.466], [7.42, 4.156, 21.971], [4.779, 7.615, 19.718], [5.948, 7.655, 23.357], [8.806, 3.821, 15.317], [5.949, 4.156, 23.364], [8.537, 2.407, 22.256], [6.042, 5.961, 19.969], [3.589, 5.913, 20.08], [2.171, 4.158, 21.973], [4.855, 8.89, 15.867], [8.764, 7.573, 18.457], [9.949, 7.657, 21.767], [7.421, 0.657, 21.969], [8.828, 2.381, 20.136], [0.657, 8.092, 17.685], [7.567, 2.442, 18.431], [0.696, 4.158, 23.362], [2.135, 9.466, 18.396], [3.285, 5.91, 22.256], [1.841, 5.911, 23.78], [9.953, 0.662, 21.772], [8.831, 5.837, 20.202], [4.699, 7.656, 21.772], [7.094, 2.404, 23.783], [4.85, 0.612, 19.62], [3.471, 0.628, 18.184], [0.976, 0.608, 18.08], [7.628, 9.427, 18.401], [8.672, 0.721, 18.257], [8.09, 6.115, 16.605], [6.08, 7.588, 17.89], [5.065, 0.851, 15.079], [0.696, 7.658, 23.354], [8.808, 9.483, 20.097], [2.168, 7.658, 21.962], [4.651, 9.406, 23.729], [8.535, 9.407, 22.248], [7.518, 5.902, 18.631], [2.543, 2.726, 15.658], [7.419, 7.657, 21.961], [1.843, 9.405, 23.779], [7.003, 4.582, 15.793], [9.9, 9.409, 23.724], [4.649, 5.911, 23.734], [10.807, 5.622, 16.314], [9.817, 7.132, 16.544], [10.576, 3.648, 15.66], [5.978, 2.364, 19.587], [1.975, 5.254, 11.784], [10.179, 8.691, 9.918], [3.606, 7.987, 17.987], [8.65, 4.15, 18.307], [5.169, 2.039, 11.314], [3.728, 4.375, 15.856], [0.368, 8.291, 12.882], [6.396, 6.91, 11.973], [10.141, 9.887, 13.98], [8.544, 9.459, 14.744], [6.042, 9.431, 19.729], [3.09, 5.036, 14.244], [7.143, 0.575, 10.465], [4.71, 7.912, 13.641], [6.251, 0.366, 17.552], [5.214, 3.705, 15.211], [8.543, 9.015, 16.567], [5.472, 10.338, 12.618], [4.308, 9.789, 14.068], [6.19, 4.486, 17.864], [0.766, 5.84, 19.513], [8.29, 5.648, 10.792]]}, "run_times": ["melt and quench of 2 cells with the learned potential PET-MAD, 64 runs (169 atoms): 3,051 to 6,367 s each on 4 vCPUs (AMD EPYC).", "r²SCAN relaxation, 128 runs (169 atoms): 98 to 828 s each on 16 vCPUs (AMD EPYC, Intel Xeon).", "HSE06 single point, 3 runs (169 atoms): 492 to 898 s each on 16 vCPUs (AMD EPYC, Intel Xeon)."]}